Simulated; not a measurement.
{"formula": "Ba3BiO6", "space_group": "P2_1/c", "property": "orbital make-up of the electronic states", "method": {"name": "r²SCAN, with Löwdin's projections of the states", "program": "our DFT code", "known_error": "In our tests on 61 crystals, our DFT code and VASP agreed within 0.05 eV on a centre and 1 point on a share nine times in ten, but another choice of orbitals often changes a share by 10 to 60% of itself, and typically moves a centre by 0.1 eV, or by 0.3 for an early metal's d and 0.7 for a metal's p."}, "notes": ["Our DFT code projects the states on free atoms' orbitals, made orthogonal by Löwdin's method, and our own script averages over energy, so counts and shares are approximate.", "A shell's centre is the mean energy of the middle 80% of its filled states, over all its element's atoms, and its marks are the means around their 10% and 90% points. Its count includes its share of the bonds, so a formally empty shell has one too.", "What a shell has below the lowest energy that is counted, as in the 2s bands of N, O and F, is left out, so its count can be short.", "Energies are from the Fermi level, and states are counted down to −12 eV, or −17 for Ba 5p and Bi 6s. A shell may have gaps between its marks, so its centre is a mean and needn't be a level. Weight in a distant band can pull a mark far out, and the centre too.", "Densities of states are of both spins, and are converged to about 5%, except beside narrow peaks and in dips. Those at the Fermi level are averaged over about 0.1 eV, so beside a steep edge they take in its tail.", "The rest of the states lies in shells that aren't named, such as most elements' outer s, or in no orbital, as between the atoms. Most metals' empty p shells aren't projected on, so their neighbours' counts and shares take in part of that weight.", "The empty d shell of Ba is projected on for the shares, and not for the counts.", "The d shell of Ba is wide enough to take in part of the neighbours' states, so its weight at the Fermi level can be too high.", "These states are calculated without spin–orbit coupling, which would split Ba 5p and Bi 6p.", "The remaining notes are on the crystal's structure and ground state.", "Without a U, r²SCAN can turn an insulating oxide or halide with moments into a metal.", "r²SCAN can give a metal moments that are too large, or that the real one lacks, and can choose the wrong order."], "caution": "The crystal's structure or ground state is in some doubt; see the notes after the results.", "values": {"filled_shells": {"Ba 5p": {"electrons_per_atom": 5.9, "centre_eV": -10.43, "lower_mark_eV": -10.8, "upper_mark_eV": -9.3}, "Bi 6s": {"electrons_per_atom": 1.0, "centre_eV": -7.75, "lower_mark_eV": -9.6, "upper_mark_eV": -7.5}, "Bi 6p": {"electrons_per_atom": 1.1, "centre_eV": -3.16, "lower_mark_eV": -3.8, "upper_mark_eV": -2.7}, "O 2p": {"electrons_per_atom": 5.1, "centre_eV": -1.25, "lower_mark_eV": -3.7, "upper_mark_eV": -0.3}}, "states_at_the_fermi_level_per_eV_per_atom": 0.39, "mean_states_per_eV_per_atom_in_ranges_from_the_fermi_level": {"−1.5 to 0 eV": 1.52, "−0.3 to 0 eV": 0.82, "0 to 0.3 eV": 0.34, "0 to 1.5 eV": 0.068}, "shares_at_the_fermi_level_percent": {"O 2p": 93, "Ba 5d": 2, "the rest": 4}, "states_at_the_fermi_level_per_eV_per_atom_of_its_element": {"Ba 5d": 0.032, "Bi 6s": 0.001, "Bi 6p": 0.003, "O 2p": 0.6}}, "structure": {"cell": {"a": 6.299, "b": 6.513, "c": 10.95, "beta": 125.03}, "sites": [["Ba", "2a", 0, 0, 0], ["Ba", "4e", 0.2613, 0.044, 0.7459], ["Bi", "2d", 0.5, 0, 0.5], ["O", "4e", 0.1753, 0.053, 0.2792], ["O", "4e", 0.2745, 0.6803, 0.0434], ["O", "4e", 0.3908, 0.2374, 0.0664]], "relaxed_in": "r²SCAN", "starting_structure": "a calculated one from the Alexandria database"}, "ground_state": {"method": "r²SCAN", "program": "our DFT code", "energy_above_hull_meV_per_atom": 70, "magnetic_order": "ferromagnetic", "kind_of_order_is_decided_in_this_method": false}, "notes_on_the_results": {"notes": ["Within 1.5 eV of the Fermi level the density of states, per eV and atom and averaged over about 0.1 eV, is highest (2.06) at −0.70 eV. It stays above half of that from −1.58 to −0.18 eV. Within 1.5 eV of the Fermi level it is lowest (0.000) at the upper end of that range.", "The remaining notes are on the crystal's structure and ground state.", "The magnetic order is undecided, since the lowest states are too close to rank with confidence."]}, "run_times": {"this_property": ["Our DFT code, r²SCAN single point with density of states, 2 runs (20 atoms, 144 k-points, 880-point k-mesh for the density of states, spin-polarised): 2.5 to 3.1 min each on 16 vCPUs (AMD EPYC).", "Of these, the runs added for the analysis of the shells (methods run: r²SCAN) used 50 vCPU-minutes.", "Of these, the runs added for the analysis of the Fermi level (methods run: r²SCAN) used 39 vCPU-minutes.", "A calculation may also rest on runs that weren't added for it."]}}